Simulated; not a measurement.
{"formula": "Rb2SiS3", "space_group": "C2/m", "property": "Bader charges", "method": {"name": "r²SCAN+rVV10, with Bader's analysis of the density", "program": "our DFT code", "known_error": "In our tests on over 100 crystals, our DFT code's and VASP's mean charges of an element differed by 0.01 e in the median, and by about 0.3 e at most, in perchlorates, where our DFT code's match a calculation with all the electrons."}, "notes": ["A Bader charge is not an oxidation state: in a salt it's usually smaller, and in an alloy it also counts how the atoms share the space.", "Our own script averages the atoms' charges, and gives any maximum of the density on a bond between two like atoms of a non-metal or metalloid to those atoms.", "The remaining notes are on the crystal's structure and ground state.", "The gap in r²SCAN+rVV10 is typically 20 to 30% too narrow, by our tests."], "values": {"mean_charges_e": {"Rb": 0.83, "Si": 2.68, "S": -1.45}, "mean_basin_volumes_Å3": {"Rb": 28.5, "Si": 6.0, "S": 36.9}}, "structure": {"cell": {"a": 13.145, "b": 6.821, "c": 9.48, "beta": 124.97}, "sites": [["Rb", "4i", 0.0809, 0, 0.3615], ["Rb", "4i", 0.303, 0, 0.1868], ["Si", "4i", 0.3844, 0, 0.8207], ["S", "4g", 0, 0.2627, 0], ["S", "4i", 0.2106, 0, 0.7773], ["S", "4i", 0.389, 0, 0.6059]], "relaxed_in": "r²SCAN+rVV10", "starting_structure": "a measured one from the Crystallography Open Database"}, "ground_state": {"method": "r²SCAN+rVV10", "program": "our DFT code", "energy_above_hull_meV_per_atom": 0, "magnetic_order": "none"}, "run_times": {"this_property": ["Our DFT code, r²SCAN+rVV10 single point with Bader charges (12 atoms, 120 k-points): 13 s on 16 vCPUs (AMD EPYC)."]}}